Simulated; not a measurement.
{"formula": "IrSbAs", "space_group": "P2_1/c", "property": "point defect", "of": {"defect": "Se on As's site"}, "method": {"name": "r²SCAN supercell at one k-point, searched from several starting structures in PBEsol, corrected for its size, and set against HSE06's band edges", "program": "VASP 6.6.1, with our DFT code for the band edges and the permittivity, and pydefect 0.10.1 for the correction"}, "notes": ["Charges from +1 to −1 were calculated, in a supercell of 48 atoms whose images lie 9.5 Å apart. There, at one mean-value k-point, away from Γ, VASP relaxed eleven defect structures with PBEsol, and then, with r²SCAN, the best at each charge that the defect held. A relaxation stops, often at its first step in the second functional, once it is predicted to gain under 4 meV more in the first or 8 meV in the second, and that gain is counted. One that runs out of steps may have up to 50 meV left. The size correction (after Kumagai and Oba) uses a static permittivity of 26 to 28 by axis.", "Only the nearest neighbours are listed, so longer bonds may be left out."], "caution": "The crystal's structure or ground state is in some doubt; see the notes after the results.", "values": {"host_band_gap_eV": 1.27, "stable_charges": [1, -1], "further_charges_may_be_stable": true, "transition_levels": [{"charges": "+1/-1", "above_valence_band_eV": 0.9, "below_conduction_band_eV": 0.37}], "formation_energy_with_fermi_level_at_valence_band_top_eV": {"+1": -0.18, "0": 0.74, "-1": 1.62}, "formation_energy_with_fermi_level_in_mid_gap_eV": 0.45, "growth_for_these_energies": {"favours_the_defect": "most", "chemical_potentials_from_elements_at_0_K_eV": {"Se": -0.54, "As": -0.48}, "in_equilibrium_with": ["solid IrSbSe from the Materials Project"]}, "capture_of_a_carrier": {"charge_before": -1, "captures": "hole", "zero_phonon_line_eV": 0.87, "relaxation_energy_eV": 0.26, "mean_phonon_energy_meV": 17, "huang_rhys_factor": 15.5, "classical_barrier_to_nonradiative_capture_eV": 0.35, "emission_peak_if_radiative_eV": 0.61, "emission_width_at_300_K_eV": 0.28}}, "structure": {"cell": {"a": 6.383, "b": 6.344, "c": 6.442, "beta": 113.64}, "sites": [["Ir", "4e", 0.2153, 0.008, 0.204], ["Sb", "4e", 0.3459, 0.6276, 0.1301], ["As", "4e", 0.1524, 0.136, 0.8226]], "relaxed_in": "r²SCAN", "starting_structure": "a calculated one from the Alexandria database"}, "ground_state": {"method": "r²SCAN", "program": "our DFT code", "energy_above_hull_meV_per_atom": 0, "magnetic_order": "none"}, "notes_on_the_results": {"notes": ["Aligned by the mean electrostatic potential, HSE06's valence-band top lies 0.18 eV below r²SCAN's, and its conduction-band bottom 0.14 eV above r²SCAN's, whose gap is 0.95 eV with the supercell's settings. These values leave out spin–orbit coupling, which narrows the ground state's gap by 0.05 eV. Unless it is said below, a deep level stays put while those edges move, so its depth changes by that edge's shift.", "The level (+1/−1) takes more than one electron at once, but there the charge 0 lies 0.03 eV higher, so near that a negative U isn't shown.", "At a charge of +1, it has 3 Ir at 2.45 to 2.49 Å and 1 Sb at 2.72 Å, where As had 3 Ir at 2.46 Å and 1 Sb at 2.66 Å. At a charge of −1, it has 3 Ir at 2.55 Å and 1 Sb at 2.70 Å, where As had 3 Ir at 2.46 Å and 1 Sb at 2.66 Å.", "At a charge of −1 the defect can capture a hole from the valence-band top, which frees 0.87 eV. The atoms then move, by 4.0 amu^½ Å in mass-weighted distance, and give 0.26 eV to phonons, so the emission peaks at 0.61 eV. Of that relaxation, 0.02 eV is the correction for the cell's size, mostly for the ions' polarisation beyond it. The motion and its forces are only those within the cell. By the forces that set off that motion, the phonons' mean energy is 17 meV, and so the Huang–Rhys factor is 16. That makes the band 0.16 eV wide at half its height in the cold, and 0.28 eV at 300 K. The two states' parabolas cross 0.35 eV up, which is the classical barrier to capture without light. Any error in HSE06's gap passes into these energies. This capture is at the level (0/−1), 0.87 eV above the valence-band top and 0.40 eV below the conduction-band bottom. That isn't among the levels above, since the state at a charge of 0 misses being stable by 0.03 eV where it comes nearest. In that state, with one unpaired electron and 50% of the atoms' spin on two Ir and one Se, it has 3 Ir at 2.51 Å and 1 Sb at 2.70 Å, where As had 3 Ir at 2.46 Å and 1 Sb at 2.66 Å. Stiff modes rule the phonons' mean energy, so the Huang–Rhys factor is a lower bound. In our tests in GaN, this method's emission peaks were 0.15 to 0.9 eV too low.", "With the Fermi level less than 0.18 eV above the valence-band top its energy is below zero, so it would form until it had pushed the Fermi level back.", "The remaining notes are on the crystal's structure and ground state.", "Without spin–orbit coupling, a narrow gap in r²SCAN of a compound of Sb, Te, Hg or Tl can be too wide as well as too narrow."], "on_the_method": {"known_error": "Twenty donors' levels were 0.15 eV from measured ones on average, but the seven deeper than 0.1 eV were 0.4 off and the worst 1.4; formation energies were 0.5 eV off for Schottky and Frenkel pairs, nearly all in halides, and a like calculation of neutral oxygen vacancies was 0.8 eV off."}}, "run_times": {"this_property": ["Our DFT code, r²SCAN single point (12 atoms, 40 k-points): 13 s on 4 vCPUs (AMD EPYC).", "Our DFT code, HSE06 single point with band energies (12 atoms, 72 k-points, bands at 5 k-points): 4.0 min on 16 vCPUs (AMD EPYC).", "Our DFT code, r²SCAN single point with band energies (12 atoms, 80 k-points, bands at 4 k-points): 13 s on 4 vCPUs (AMD EPYC).", "Our DFT code, r²SCAN DFPT Γ-point phonons, permittivity and Born charges with their ground state (12 atoms, 96 k-points, 490-point k-mesh for the density and further k-points of its own for the field's response): 3.8 min on 16 vCPUs (AMD EPYC).", "pydefect, finite-size charge corrections, 11 runs: 1 to 4 s each on 4 vCPUs (AMD EPYC), summing to 25 s.", "Its runs, timed or not, include those on the perfect crystal, and any on an element, but not those behind its hull of competing phases."]}}